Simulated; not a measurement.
{"property": "adsorption energy", "adsorbate": "NH3", "adsorbate_name": "ammonia", "adsorbate_formula": "H3N", "surface": "bare tetragonal SrTiO₃(001), TiO₂-ended", "series": ["Adsorption of the hydrides of C, N, O and F on bare tetragonal SrTiO₃(001), TiO₂-ended, changing the element", "Adsorption of NHx on bare tetragonal SrTiO₃(001), TiO₂-ended, changing the number of H", "Adsorption of NH3 on bare TiO₂ and SrTiO₃, changing the form and face"], "definition": "The energy of the slab with one adsorbate, less those of the relaxed clean slab and the free adsorbate, so that a negative one means binding. It has no zero-point, thermal or spin–orbit term.", "method": "Plane-wave PAW DFT, with a dipole correction and Gaussian smearing of 0.01 eV, extrapolated to none. r²SCAN+rVV10 relaxed the slabs at a cutoff of 570 eV with a shifted 2×2 mesh. rev-vdW-DF2, RPBE-D3, HSE06-D3 and ωB97M-V are self-consistent single points on those structures, at 510 eV (570 for ωB97M-V). D3 is the dftd3 library's, with zero damping for RPBE and Becke–Johnson damping for HSE06. The free adsorbate is in a box, at Γ. The DFT code's cutoffs are the middle of a smooth edge, and its single points have its search for lower electronic states. The slab's runs have no spin, and that with the adsorbate was tested for a magnetic state.", "slab": "The slab was cut from the bulk crystal, with 5 planes, of which the lowest 2 are held. Its back is bare and relaxed. Its cell has 24 Ti, 64 O and 16 Sr, and one adsorbate on one side, which is 0.83 per nm².", "search": "The learned potential PET-MAD with D3 proposed poses from 80 starts and 48 further moves. DFT took a few steps in 6 trials, and went on to relax 4. The search was for the whole molecule, and didn't look for its reactions, whose products may lie much lower. Starts were put in contact, so a barrier may lie between the gas and a structure here.", "known_errors": "Against 25 measured energies of small molecules on bare MgO, TiO₂ and ZnO, r²SCAN+rVV10 passed our check. It missed them by 0.12 eV on average (20% of their mean), always binding too strongly, and changes between like cases by 0.08 eV (23%). The other methods' errors in the energies were 9% in rev-vdW-DF2, 17% in RPBE-D3, 24% in HSE06-D3 and 19% in ωB97M-V. In 76 adsorptions of molecules on silicon and, less often, its oxide and nitride, mostly weak ones, the mean differences from our values corrected to CCSD(T) were 8% (0.05 eV) for r²SCAN+rVV10, 10% for rev-vdW-DF2, 12% for ωB97M-V, 15% for RPBE-D3 and 17% for HSE06-D3. In 70 random cases, two searches that were at least as thorough as this one differed by over 0.05 eV in five (by up to 1.2 eV, or about 50%), and in a sixth only one of them found a minimum with the molecule whole. So a lower structure is missed in a few per cent or more. In 25 cases, 1.3 to 2 times the area moved the energy by 0.02 eV on average (1%), and 0.19 at most. In 27 cases on nine crystalline faces, a slab half as thick again moved it by 0.01 eV on average (1%) and 0.08 at most, but on rutile TiO₂(110) the thickness moved it by up to 0.3 eV (12%).", "notes": ["This slab is the plain cut of the crystal's low-temperature form, and leaves out any reconstruction of the real face."], "adsorption_energy_eV": {"r²SCAN+rVV10": -1.23, "rev-vdW-DF2": -1.11, "RPBE-D3": -1.05, "HSE06-D3": -1.25, "ωB97M-V": -1.27}, "agreement": "The 5 functionals agree on the sign. They span 0.22 eV, or 18% of r²SCAN+rVV10's value.", "log10_of_the_desorption_rate_per_s": {"about": "Only an estimate, which takes the binding energy for the barrier. Its prefactor of 1e15 per second is assumed, and could be off by two or three powers of ten. Each 0.1 eV of error in the energy is about another, and r²SCAN+rVV10 mostly binds too strongly, so the true rate is probably higher, and may lie outside the range. A reaction may come first.", "150 °C": {"r²SCAN+rVV10": 0, "range_over_the_functionals": [0, 2]}, "300 °C": {"r²SCAN+rVV10": 4, "range_over_the_functionals": [4, 6]}}, "in_r²SCAN+rVV10": {"geometry": {"about": "A bond here is a distance within 0.4 Å of the sum of two covalent radii, or 0.3 Å with H.", "binding": "Its N is bonded to 1 Ti of the surface.", "bonds_to_the_surface": {"adsorbate N (which had bonds to 3 H) to surface Ti (which had bonds to 5 O)": {"ang": [2.21], "bond_index_ICOBI": [0.36]}}, "height_of_its_lowest_N_over_the_outermost_O_and_Ti_ang": 2.21, "its_most_changed_bonds_free_and_adsorbed_ang": {"N–H": [[1.013, 1.014], [1.013, 1.013], [1.013, 1.013]]}, "angles_free_and_adsorbed_deg": {"at its bonded N": [[106.4, 106.5, 106.5], [109.0, 109.0, 109.5]]}, "largest_move_in_the_slab_but_for_H_ang": {"Ti": 0.11}, "shortest_distance_to_its_periodic_images_ang": 9.35}, "parts_of_the_energy_eV": {"straining_the_slab": 0.13, "straining_the_adsorbate": 0.01, "joining_the_two_in_those_shapes": -1.37}, "rVV10's_term_within_the_whole_eV": -0.12, "bader_charges_e": {"net_on_the_adsorbate's_atoms": 0.1, "at_its_closest_bonds_before_and_after": {"adsorbate N (which had bonds to 3 H)": [-1.05, -1.12], "surface Ti (which had bonds to 5 O)": [2.29, 2.31]}}, "dipole_of_the_free_adsorbate_debye": 1.5, "shift_of_the_vacuum_level_on_adsorption_eV": -0.78, "vibrations": {"about": "Harmonic and unscaled. The slab is fixed but for atoms bonded to the adsorbate (unless 6.5 or more times as heavy as their partner), so some modes are partly the slab's. The zero-point change is with all of it fixed. The adsorbed list has only modes with over 12% of their kinetic energy on the adsorbate. Modes against the surface are rough, and those under 100 cm⁻¹ aren't listed.", "free_per_cm": [3594, 3594, 3467, 1668, 1667, 1039], "adsorbed_per_cm": [3600, 3589, 3460, 1639, 1635, 1134, 570, 560, 416, 255, 117], "change_of_zero_point_energy_on_adsorption_eV": 0.11}, "structure": {"about": "In Å, from the slab's nearest atom, with z along the outward normal.", "cell_ang": [[11.005, 0.0, 0.0], [0.0, 11.005, 0.0], [0.0, 0.0, 25.0]], "adsorbate": ["N 0.42 0.02 2.17", "H 0.09 -0.81 2.65", "H 0.06 0.85 2.64", "H 1.43 0.04 2.21"], "nearest_atoms_of_the_slab": ["Ti 0.00 0.00 0.00", "O 1.57 1.40 -0.05", "O 1.55 -1.40 -0.03", "O -1.21 1.39 -0.01", "O -1.23 -1.36 0.00", "Ti 2.80 2.76 -0.12", "O 4.29 -1.35 0.01", "O 4.30 1.39 -0.01", "Ti 2.80 -2.76 -0.11", "O 0.13 0.01 -1.95"]}}, "orbital_levels_from_the_vacuum_eV": {"about": "A thin slab's edges differ from a thick crystal's, and may be those of either face. An empty level within 1.2 eV of the vacuum is left out.", "r²SCAN+rVV10": {"clean_slab_over_the_whole_zone": {"highest_filled": -5.5, "lowest_empty": -3.78}, "free_adsorbate": {"highest_filled": -6.49}, "clean_slab_on_the_mesh": {"highest_filled": -5.65, "lowest_empty": -3.76}, "with_the_adsorbate_on_the_mesh": {"highest_filled": -4.88, "lowest_empty": -2.99, "shares_of_those_on_the_adsorbate": [0.0, 0.0]}}, "HSE06": {"clean_slab_over_the_whole_zone": {"highest_filled": -6.16, "lowest_empty": -3.3}, "free_adsorbate": {"highest_filled": -7.36}, "clean_slab_on_the_mesh": {"highest_filled": -6.31, "lowest_empty": -3.28}, "with_the_adsorbate_on_the_mesh": {"highest_filled": -5.54, "lowest_empty": -2.49, "shares_of_those_on_the_adsorbate": [0.0, 0.0]}}}, "runs_below": "They are those on the slab with its adsorbate, and any that ran out of memory. The references' had like inputs, and are left out with their warnings. The first steps were stopped after six on purpose, which the DFT code can call a failure.", "run_times": ["search for poses with the learned potential PET-MAD-S 1.6.0 and D3 (108 atoms): 853 s on 16 vCPUs (Intel Xeon).", "r²SCAN+rVV10 first steps from several poses in the DFT code, 2 runs (108 atoms): 357 to 909 s each on 8 vCPUs (AMD EPYC, Intel Xeon).", "r²SCAN+rVV10 relaxation, 3 runs (108 atoms): 162 to 321 s each on 8 vCPUs (AMD EPYC).", "r²SCAN+rVV10 forces at displaced structures, for vibrations, in the DFT code (108 atoms): 2,405 s on 8 vCPUs (Intel Xeon).", "r²SCAN+rVV10 single point (108 atoms): 232 s on 16 vCPUs (AMD EPYC).", "rev-vdW-DF2 and RPBE single points (108 atoms): 94 s on 8 vCPUs (AMD EPYC).", "run in the DFT code that needed more memory, 4 runs: 502 to 804 s each on 8 vCPUs (AMD EPYC, Intel Xeon).", "HSE06 single point (108 atoms): 791 s on 16 vCPUs (AMD EPYC).", "ωB97M-V single point (108 atoms): 3,254 s on 16 vCPUs (Intel Xeon)."]}